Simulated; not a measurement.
{"formula": "Co2MnSn", "space_group": "Fm-3m", "property": "magnetic ground state among collinear orders", "method": {"name": "r²SCAN", "program": "dft", "known_error": "On metals of V to Ni other than oxides and halides in our tests, it told rightly whether a magnet has a net moment or is an antiferromagnet in 82 of 96, made strong magnets' net moments 14% too large on average, and gave moments to 13 of 22 that have no magnetic order."}, "notes": ["The moments are spins alone, and a site's is that within a sphere whose radius is about 0.4 of its atom's shortest bond.", "The values with spin–orbit coupling rest on a further run, with no atom moved and the spins started along c. All the others leave it out.", "The polarisation is averaged over about 0.1 eV.", "Moments that are too large can reverse the polarisation's sign, as they do in iron.", "In our tests r²SCAN made most magnetic metals' net moments too large, a few by over half. A weak moment can be several times too large, and even a large one may not be real."], "caution": "Some of these results are doubtful; see the notes after them.", "values": {"magnetic_order": "ferromagnetic", "kind_of_order_is_decided_in_this_method": true, "net_moment_μB_per_formula_unit": 5.2, "magnetisation_T": 1.15, "site_moments_μB": {"Co": 1.06, "Mn": 3.4, "Sn": -0.06}, "spin_polarisation_at_fermi_level_percent": 29, "with_spin_orbit": {"sizes_of_spin_moments_μB": {"Co": 1.06, "Mn": 3.4}, "net_spin_moment_μB_per_formula_unit": 5.18}, "without_it_on_the_same_k_points": {"sizes_of_spin_moments_μB": {"Co": 1.06, "Mn": 3.4}, "net_spin_moment_μB_per_formula_unit": 5.19}, "list_of_orders": [{"order": "parallel spins", "energy_meV_per_magnetic_atom": 0}, {"order": "spins opposed in 1/4 of the Co–Mn pairs at 2.58 Å and 1/3 of the Co–Co pairs at 2.98 Å (1.3 μB on Co)", "energy_meV_per_magnetic_atom": 98}, {"order": "spins opposed in 1/4 of the Co–Mn pairs at 2.58 Å and half of the Co–Co pairs at 2.98 Å (1.4 μB on Co)", "energy_meV_per_magnetic_atom": 119}]}, "measured": ["The measured magnetic order is ferromagnetic, at 5 K, by magnetometry, on a polycrystal (Paudel et al., Journal of Applied Physics, 2009).", "The measured net moment is 5.03 μB per formula unit, at 5 K, by SQUID magnetometry, on a polycrystal (Balke et al., arXiv:0911.0553, 2009).", "A real order can be non-collinear, or repeat over a longer distance than any of the few arrangements that are calculated.", "A measured moment includes the orbital part, which a calculation without spin–orbit coupling leaves out.", "Measured: ordered moment 0.75 μB (L2_1, for Co).", "Measured: ordered moment 3.6 μB (L2_1, for Mn).", "Measured: ordered moment 4 μB (L2_1, for Mn).", "Measured on Co2MnSn (Fm-3m): saturation magnetisation 0.993 T (298 K, effective magnetisation, includes small anisotropy contribution; 100 nm film, ferromagnetic resonance).", "Measured: saturation moment per atom 1.27 μB (saturation magnetisation)."], "structure": {"cell": {"a": 5.951}, "sites": [["Co", "8c", 0.25, 0.25, 0.25], ["Mn", "4a", 0, 0, 0], ["Sn", "4b", 0.5, 0.5, 0.5]], "relaxed_in": "r²SCAN", "starting_structure": "a measured one from the Crystallography Open Database"}, "ground_state": {"method": "r²SCAN", "program": "dft", "energy_above_hull_meV_per_atom": 0}, "notes_on_the_results": {"notes": ["By their coarse meshes of k-points, the list's energies can be several meV off.", "This is the lowest state found from eight collinear starts. The list's distances and energies, per Co or Mn atom, are from rougher runs with fewer k-points, on the structure relaxed from parallel spins. With the two compared states relaxed and with the full k-points, the best other state of short period lies 103 meV per Co or Mn atom higher. An order that turns over less often, as with two layers up and two down, lies closer to parallel spins, at +83 meV per Co or Mn atom with the full k-points, but isn't counted as the best other state. The list leaves out further states, from +161 up.", "By our own fit to the orders' energies, the couplings compete. So a non-collinear order, which this search leaves out, may be lower."]}}